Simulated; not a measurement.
{"formula": "NaYGeO4", "space_group": "Pnma", "property": "lattice thermal conductivity", "of": {"temperature_K": 300}, "method": {"name": "the phonons' Boltzmann equation with three-phonon, four-phonon and isotope scattering, and wave-like tunnelling between branches, on forces from r²SCAN", "program": "The DFT code, phono3py 4.13 and FourPhonon 1.3, with our own scripts for the force constants", "known_error": "In our test of r²SCAN near 300 K on 44 crystals that are bonded in three dimensions, it lay typically 13% above single crystals' measured values and 50% above polycrystals', and one in ten was off by a factor of 2."}, "notes": ["The crystal is taken as perfectly ordered, and any mixing of its elements on one kind of site, as in a solid solution, would usually lower the conductivity, and greatly if their masses differ widely.", "The conductivity is a mean over directions, for the perfect lattice as it is at 0 K, whether or not that survives to this temperature.", "The force constants were fitted to the forces in 50 randomly displaced supercells, with Born charges found by perturbation theory with r²SCAN.", "The strongest bonds set the cubic forces' share, which says little of a loosely held atom.", "The carriers' medians are weighted by the heat that each mode carries, and that of the free path needn't be the product of the other two. These medians follow whichever modes still carry the heat, so more scattering can raise them.", "Branches are counted from the lowest at each wavevector.", "The phonons' mesh has 189 wavevectors, and a listed mode's share of the heat is that of all its equivalent wavevectors together. The modes nearest Γ also stand for the longer waves that the mesh misses, so their shares, and those of the lowest frequencies, depend on the mesh.", "Tunnelling between branches is in the conductivity, and is left out of the shares of the heat and of the medians.", "An element's sites are numbered in the order in which the structure lists them.", "Wavevectors q are in the reciprocal axes of the conventional cell.", "The remaining notes are on the crystal's structure and ground state.", "The gap in r²SCAN is typically 20 to 30% too narrow, by our tests."], "structure": {"cell": {"a": 11.407, "b": 6.445, "c": 5.262}, "sites": [["Na", "4a", 0, 0, 0], ["Y", "4c", 0.2226, 0.25, 0.4979], ["Ge", "4c", 0.4037, 0.25, 0.0569], ["O", "4c", 0.0461, 0.25, 0.3226], ["O", "4c", 0.3906, 0.25, 0.7297], ["O", "8d", 0.1726, 0.5423, 0.7098]], "relaxed_in": "r²SCAN", "starting_structure": "a calculated one from the Materials Project"}, "values": {"conductivity_W_per_m_K": 5.0, "conductivity_by_axis_W_per_m_K": {"a": 4.2, "b": 6.0, "c": 4.9}, "isotopically_pure_conductivity_W_per_m_K": 5.1, "conductivity_in_100_nm_grains_W_per_m_K": 3.6, "conductivity_by_axis_within_one_100_nm_grain_W_per_m_K": {"a": 3.0, "b": 4.3, "c": 3.4}, "frequency_below_which_heat_is_carried_in_100_nm_grains_cm-1": {"50%": 79, "90%": 190}, "percent_of_heat_by_the_lowest_three_branches_in_100_nm_grains": 54, "lattice_thermal_diffusivity_mm2_per_s": 2.2, "isochoric_heat_capacity_MJ_per_m3_K": 2.32, "heat_carriers": {"median_free_path_nm": 29, "median_speed_km_per_s": 3.0, "median_lifetime_ps": 9.3, "percent_of_heat_capacity_that_carries_half_the_heat": 1.0}, "frequency_below_which_heat_is_carried_cm-1": {"50%": 61, "90%": 148}, "percent_of_heat_by_frequency_cm-1": {"0 to 50": 39, "50 to 75": 19, "75 to 100": 19, "100 to 125": 10, "125 to 150": 4, "150 to 175": 2, "175 to 200": 1, "200 to 225": 1, "225 to 250": 1, "over 250": 5}, "percent_of_heat_by_branch": {"1": 27, "2": 25, "3": 13, "4": 7, "5": 6, "6": 2, "7 to 84": 20}, "modes_that_carry_the_most_heat": [{"branch": 1, "at": "q = (0, 1/7, 1/9)", "equivalent_wavevectors": 4, "frequency_cm-1": 34, "speed_km_per_s": 3.3, "lifetime_ps": 69, "percent_of_heat": 5.1}, {"branch": 3, "at": "q = (0, 1/7, 0)", "equivalent_wavevectors": 2, "frequency_cm-1": 44, "speed_km_per_s": 5.7, "lifetime_ps": 31, "percent_of_heat": 4.0}, {"branch": 2, "at": "q = (1/3, 0, 1/9)", "equivalent_wavevectors": 4, "frequency_cm-1": 40, "speed_km_per_s": 3.2, "lifetime_ps": 40, "percent_of_heat": 3.5}, {"branch": 1, "at": "q = (1/3, 1/7, 0)", "equivalent_wavevectors": 4, "frequency_cm-1": 40, "speed_km_per_s": 3.2, "lifetime_ps": 36, "percent_of_heat": 3.1}, {"branch": 3, "at": "q = (0, 0, 1/9)", "equivalent_wavevectors": 2, "frequency_cm-1": 43, "speed_km_per_s": 6.0, "lifetime_ps": 24, "percent_of_heat": 3.1}, {"branch": 1, "at": "q = (1/3, 1/7, 1/9)", "equivalent_wavevectors": 8, "frequency_cm-1": 46, "speed_km_per_s": 3.1, "lifetime_ps": 19, "percent_of_heat": 2.7}, {"branch": 2, "at": "q = (1/3, 1/7, 1/9)", "equivalent_wavevectors": 8, "frequency_cm-1": 47, "speed_km_per_s": 3.2, "lifetime_ps": 17, "percent_of_heat": 2.6}, {"branch": 2, "at": "q = (0, 1/7, 0)", "equivalent_wavevectors": 2, "frequency_cm-1": 25, "speed_km_per_s": 3.4, "lifetime_ps": 46, "percent_of_heat": 2.1}], "heat_capacity_weighted_anharmonic_linewidth_percent_of_frequency": 2.0, "cubic_forces_at_classical_thermal_displacements_percent_of_harmonic": 16, "four_phonon_percent_of_heat_carrying_phonons_scattering": 5, "tunnelling_percent_of_conductivity": 7}, "ground_state": {"method": "r²SCAN", "program": "dft", "energy_above_hull_meV_per_atom": 0, "magnetic_order": "none"}, "notes_on_the_results": {"notes": ["The conductivity would be 6% higher without four-phonon scattering, and unchanged in the relaxation-time approximation.", "Our own correction for the longest sound waves, which phono3py's mesh samples poorly, gives 14% of the conductivity.", "The grains' walls are taken to scatter every phonon. The conductivity in grains includes 0.37 W/(m K) of tunnelling, which was calculated again with the walls' scattering added to the modes' widths. The values by axis within one grain include tunnelling.", "Tunnelling isn't calculated again for the mean values without four-phonon scattering and with one isotope of each element, but is held at 0.37 W/(m K).", "By the fitted force constants, the lowest optical mode at Γ is 76 cm⁻¹, moving the atoms mostly along b, with 58% of its kinetic energy on Y, 25% on Ge and 16% on O (15% on O3); and the lowest mode of the waves that double the cell, at q = (1/2, 0, 0), is 47 cm⁻¹, moving the atoms mostly along b, with 40% of its kinetic energy on Y, 29% on Ge and 23% on O (13% on O3). A mode can be low because its atoms are heavy, so these shares needn't show which atom is held most loosely.", "A separate calculation of its harmonic spectrum, by frozen waves, found no imaginary mode at its own wavevectors."]}, "run_times": {"this_property": ["Drawing of randomly displaced supercells: 2 s on 4 vCPUs (AMD EPYC).", "r²SCAN single point, 50 runs: from 8 s (140 atoms, 1 k-point) to 34 s (140 atoms, 6 k-points) on 16 vCPUs (AMD EPYC), summing to 13 min.", "r²SCAN single point, 4 runs (84 atoms, 2 k-points): 22 to 23 s each on 4 vCPUs (AMD EPYC), summing to 89 s.", "r²SCAN DFPT permittivity and Born charges with their ground state (28 atoms, 24 k-points, further k-points of its own for the field's response): 21 s on 16 vCPUs (AMD EPYC).", "phono3py and FourPhonon, phonon Boltzmann transport with three-phonon scattering and randomly sampled four-phonon processes, after a fit of force constants to given forces (28 atoms, 189 three-phonon q-points): 5.6 min on 16 vCPUs (Intel Xeon).", "Together these used 5.0 vCPU-hours."]}}